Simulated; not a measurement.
{"material": "amorphous SiO₂/largely crystalline HfO₂ with an oxide layer of 50% Ho and 50% Lu", "family": "dipole layers between amorphous silica and largely crystalline hafnia", "design": {"dopant": "Lu", "codopant": "Ho", "share": 50}, "added_cations_1e14_per_cm2": {"Ho": 3.63, "Lu": 3.63}, "method": "Learned potentials made this structure. NEP89 quenched the two films, and PET-MAD relaxed them, and then, with every mass set to 25 u, melted the middle of the stack at 5000 K, held it at 3200 K for 4.5 ps, cooled it to 1400 K in 9 ps and then to 100 K, and relaxed it. r²SCAN in our DFT code at 500 eV (PAW, Γ point, dipole correction) then relaxed it for up to 12 steps, towards 0.12 eV/Å. Atoms tagged 0 stayed where the potentials put them, and those tagged 2 moved as one body. The undoped stacks' and crystalline oxides' values were calculated beforehand in our DFT code, with the same PAW files. A threshold shift is the vacuum step of a blank, which is the same stack with a layer of HfO₂, less this stack's. The learned potential is poor for open 4f shells, so it melted Y in place of Ho, and only the DFT relaxation tells the two apart. There Ho is trivalent, with its 4f electrons held in the core, so their levels are left out of the gap.", "check_against_measurements": "This method missed its check: for six elements, differences between mean shifts were 0.32 V off, where 0.25 was allowed and predicting no change gives 0.44. That supports a large change's direction, and not its size. The other quantities are unchecked. No measured shift was compared for Ho. No measured shift was compared for Lu.", "limits": "There is no silicon channel, gate metal or fixed charge, and the layer was put at the interface by hand. The potentials have no explicit long-range electrostatics. PET-MAD's energies favour large dipoles more than r²SCAN's do, so it probably exaggerates differences between layers. The slab's free faces can set its gap. The melt's height is fixed by an assumed volume for each oxide, which the added thickness mostly repeats.", "note": "This is one small glass. Its step scatters from glass to glass by 0.6 to 1.2 V, depending on the layer, so only the mean of many is a prediction. A state's shares are as our DFT code divides it among the atoms, and another division would give other shares.", "caution": "Some of these results are doubtful; see the notes after them.", "zero_of_the_shifts": "The blank only adds HfO₂ to HfO₂, which should shift nothing, yet its vacuum step lies 0.26 ± 0.05 V from that of the stack with no layer, for an unknown cause. So the zero of these shifts is unsure by about that much, and those from the blank were mostly more negative than the measured ones. This layer's mean shift is negative from the blank and positive from the stack with no layer, so the calculation doesn't show which way it moves a threshold.", "threshold_shift_of_all_cells_V": {"mean": -0.219, "standard_error": 0.072, "cells": 128, "mean_from_the_stack_with_no_layer": 0.046}, "r2SCAN": {"vacuum_step_hafnia_less_silica_eV": -0.658, "slab_gap_eV": 4.086, "highest_filled_state_shares": {"O": 0.88, "Si": 0.0, "Hf": 0.02, "Lu": 0.04, "Ho": 0.06}, "lowest_empty_state_shares": {"O": 0.39, "Si": 0.0, "Hf": 0.6, "Lu": 0.0, "Ho": 0.0}, "threshold_shift_V": -0.707, "largest_force_left_eV_per_angstrom": 0.085, "dopants": {"Ho": {"effective_coordination_number": 4.86, "oxygen_bond_angstrom": 2.201, "share_of_its_oxygens_on_Si": 0.39, "share_of_its_oxygens_on_Hf": 0.67}, "Lu": {"effective_coordination_number": 5.23, "oxygen_bond_angstrom": 2.217, "share_of_its_oxygens_on_Si": 0.3, "share_of_its_oxygens_on_Hf": 0.75}}, "Si_O_Si_bridges": 41, "oxygens_on_one_Si": 14, "O_O_bonds": 0}, "structure_from_the_learned_potentials": {"cell_angstrom": [10.5, 10.5, 29.0], "elements": "O O O O O Si Si O Si Si Si Si O O O O O O Si O O O Si O Si Si O Si Si O O O O O O Si O O O O Si O O O O Si Si Si O O O Si Si Si O O O O O O O Si O O O Si O O Si Si O O Hf O O O Hf Hf O O O O Hf O O Hf O O Hf O Hf O O O Hf O O O O O Hf Hf O O O O O O O Hf O O O O O O O Hf Hf Hf Hf O O O O O Hf O O Hf Hf O O Hf Hf O O Hf Hf O Hf Hf O O O O Lu O O Lu O Ho Ho O Lu Ho O O Ho Lu O O O O", "tags": "00011101110100101100001110110011101000110001010010101100001001111000111112211211212111211122221112222112222221121112112221112222221211211211122111111111111111111111", "positions_angstrom": [[0.65, 7.372, 8.575], [7.923, 1.244, 8.804], [8.606, 9.774, 5.79], [7.775, 4.612, 14.337], [2.751, 9.571, 10.717], [8.096, 6.443, 9.865], [7.054, 9.508, 6.233], [6.898, 6.016, 10.863], [8.153, 2.85, 9.187], [6.027, 4.619, 10.914], [3.577, 5.791, 7.166], [5.278, 0.182, 16.883], [9.646, 9.429, 8.098], [1.666, 3.479, 5.238], [8.858, 7.88, 10.131], [0.365, 2.667, 7.337], [1.376, 4.674, 10.488], [2.709, 7.639, 12.552], [6.63, 6.561, 6.968], [2.725, 1.775, 6.86], [2.504, 6.864, 6.566], [7.392, 6.573, 8.413], [3.35, 9.101, 12.193], [1.578, 1.254, 11.36], [6.321, 3.974, 14.002], [6.426, 0.661, 8.541], [5.611, 0.367, 9.872], [10.278, 4.29, 10.77], [10.016, 9.482, 6.53], [9.395, 3.806, 5.466], [9.575, 2.981, 10.002], [9.35, 5.453, 10.092], [4.34, 1.308, 11.854], [0.58, 0.2, 6.347], [6.105, 2.426, 14.471], [1.262, 1.297, 7.35], [8.175, 3.65, 7.779], [7.003, 2.709, 5.539], [6.848, 3.526, 9.971], [4.457, 5.0, 10.551], [0.353, 3.848, 6.19], [1.536, 0.612, 8.778], [5.041, 6.431, 7.257], [1.097, 8.567, 14.539], [3.737, 4.37, 6.42], [1.675, 7.194, 13.771], [5.783, 1.675, 5.849], [3.136, 2.977, 5.855], [10.109, 4.054, 12.364], [4.432, 2.27, 5.122], [4.793, 1.259, 18.076], [7.929, 3.869, 6.192], [2.955, 4.562, 9.964], [1.531, 0.014, 10.276], [6.676, 9.743, 7.806], [6.801, 7.912, 6.064], [5.627, 1.62, 7.483], [6.175, 0.134, 5.407], [2.468, 6.152, 14.698], [0.434, 5.36, 6.807], [0.163, 8.031, 6.113], [10.126, 8.472, 9.293], [0.237, 9.493, 10.459], [2.945, 10.023, 13.437], [9.683, 0.706, 13.597], [0.928, 6.899, 7.02], [2.892, 5.455, 8.597], [7.207, 5.324, 6.082], [5.529, 0.224, 11.488], [3.009, 2.148, 11.563], [3.143, 2.938, 10.139], [0.232, 6.728, 13.104], [10.253, 2.669, 18.838], [1.53, 0.174, 21.866], [10.274, 8.28, 23.876], [6.734, 6.278, 20.058], [2.384, 9.927, 15.41], [3.277, 1.591, 22.349], [4.728, 6.583, 17.998], [10.4, 9.324, 19.59], [6.778, 0.221, 23.82], [1.241, 4.011, 18.216], [10.275, 6.84, 22.352], [6.748, 0.67, 16.506], [4.945, 9.236, 11.92], [8.688, 5.39, 19.76], [5.026, 7.954, 22.062], [3.266, 3.459, 16.577], [1.552, 0.005, 19.646], [6.571, 7.489, 16.258], [5.026, 9.427, 23.45], [8.537, 5.426, 21.866], [3.276, 0.222, 23.822], [8.523, 7.952, 22.064], [3.243, 2.774, 18.489], [3.368, 1.366, 20.216], [8.158, 8.959, 14.009], [6.772, 8.28, 23.878], [5.026, 2.705, 22.058], [6.778, 5.47, 23.821], [5.026, 4.177, 23.449], [1.467, 5.388, 19.774], [6.757, 9.232, 19.855], [10.279, 5.471, 23.826], [3.276, 5.472, 23.824], [3.277, 8.282, 23.876], [8.537, 0.174, 21.866], [1.529, 5.424, 21.866], [10.278, 0.22, 23.824], [6.938, 7.831, 18.119], [8.843, 1.285, 18.257], [8.527, 2.703, 22.064], [3.145, 4.173, 19.918], [10.312, 6.636, 20.161], [4.256, 0.383, 15.669], [1.526, 7.952, 22.065], [8.558, 6.605, 18.202], [3.168, 8.03, 18.138], [3.275, 6.842, 22.351], [6.774, 6.841, 22.352], [1.527, 9.427, 23.451], [10.19, 6.269, 15.852], [8.503, 3.84, 18.492], [1.855, 1.325, 15.095], [5.031, 0.178, 21.865], [10.278, 3.03, 23.873], [8.527, 9.426, 23.451], [6.775, 3.031, 23.875], [1.529, 2.703, 22.062], [1.529, 4.176, 23.451], [8.594, 10.325, 19.62], [3.279, 3.03, 23.875], [6.732, 1.329, 20.092], [4.846, 5.412, 19.71], [6.776, 1.593, 22.35], [3.504, 8.233, 16.126], [1.639, 6.644, 18.038], [8.53, 4.176, 23.45], [5.092, 10.474, 19.809], [3.212, 6.69, 20.174], [9.633, 5.295, 14.212], [10.278, 1.589, 22.349], [5.028, 5.427, 21.864], [5.294, 3.793, 18.67], [10.328, 1.288, 20.301], [6.06, 4.036, 12.394], [10.235, 7.911, 17.81], [0.207, 3.81, 14.946], [5.093, 4.726, 14.743], [0.612, 2.241, 13.568], [1.528, 1.545, 18.361], [6.913, 2.397, 18.105], [9.862, 9.07, 13.039], [5.177, 9.357, 17.848], [4.845, 6.583, 15.752], [7.573, 0.486, 14.266], [10.314, 4.103, 20.254], [3.288, 9.356, 19.691], [1.479, 5.013, 16.292], [3.846, 2.48, 14.8], [2.694, 2.942, 12.933], [1.663, 9.396, 17.536], [6.866, 0.535, 12.25], [8.441, 9.14, 17.909]]}, "structure_after_r2SCAN": {"cell_angstrom": [10.5, 10.5, 29.0], "elements": "O O O O O Si Si O Si Si Si Si O O O O O O Si O O O Si O Si Si O Si Si O O O O O O Si O O O O Si O O O O Si Si Si O O O Si Si Si O O O O O O O Si O O O Si O O Si Si O O Hf O O O Hf Hf O O O O Hf O O Hf O O Hf O Hf O O O Hf O O O O O Hf Hf O O O O O O O Hf O O O O O O O Hf Hf Hf Hf O O O O O Hf O O Hf Hf O O Hf Hf O O Hf Hf O Hf Hf O O O O Lu O O Lu O Ho Ho O Lu Ho O O Ho Lu O O O O", "tags": "00011101110100101100001110110011101000110001010010101100001001111000111112211211212111211122221112222112222221121112112221112222221211211211122111111111111111111111", "positions_angstrom": [[0.65, 7.372, 8.575], [7.923, 1.244, 8.804], [8.606, 9.774, 5.79], [7.737, 4.778, 14.223], [2.824, 9.54, 10.447], [8.088, 6.416, 9.864], [7.054, 9.508, 6.233], [6.91, 5.946, 10.871], [8.155, 2.836, 9.166], [6.045, 4.535, 10.903], [3.577, 5.791, 7.166], [5.209, 0.008, 16.419], [9.646, 9.429, 8.098], [1.666, 3.479, 5.238], [8.857, 7.859, 10.141], [0.365, 2.667, 7.337], [1.382, 4.633, 10.441], [2.703, 7.553, 12.197], [6.63, 6.561, 6.968], [2.725, 1.775, 6.86], [2.504, 6.864, 6.566], [7.392, 6.573, 8.413], [3.328, 9.032, 11.935], [1.576, 1.206, 11.291], [6.388, 3.944, 13.944], [6.426, 0.661, 8.541], [5.575, 0.411, 9.853], [10.286, 4.269, 10.689], [10.016, 9.482, 6.53], [9.395, 3.806, 5.466], [9.592, 2.958, 9.934], [9.354, 5.434, 10.02], [4.304, 1.332, 11.865], [0.58, 0.2, 6.347], [6.317, 2.47, 14.642], [1.262, 1.297, 7.35], [8.175, 3.65, 7.779], [7.003, 2.709, 5.539], [6.83, 3.493, 9.899], [4.466, 4.913, 10.571], [0.353, 3.848, 6.19], [1.536, 0.612, 8.778], [5.041, 6.431, 7.257], [1.073, 8.443, 14.223], [3.737, 4.37, 6.42], [1.664, 7.104, 13.417], [5.783, 1.675, 5.849], [3.136, 2.977, 5.855], [10.07, 3.991, 12.26], [4.432, 2.27, 5.122], [4.731, 1.18, 17.514], [7.929, 3.869, 6.192], [2.965, 4.527, 9.938], [1.548, -0.031, 10.223], [6.676, 9.743, 7.806], [6.801, 7.912, 6.064], [5.627, 1.62, 7.483], [6.175, 0.134, 5.407], [2.512, 6.059, 14.279], [0.434, 5.36, 6.807], [0.163, 8.031, 6.113], [10.114, 8.447, 9.279], [0.264, 9.446, 10.438], [2.74, 9.958, 13.081], [9.749, 0.538, 13.454], [0.928, 6.899, 7.02], [2.892, 5.455, 8.597], [7.207, 5.324, 6.082], [5.495, 0.247, 11.463], [2.971, 2.138, 11.451], [3.133, 2.89, 10.012], [0.218, 6.638, 12.772], [10.194, 2.631, 18.278], [1.491, 0.167, 21.325], [10.236, 8.272, 23.335], [6.695, 6.265, 19.545], [2.317, 9.841, 15.088], [3.238, 1.583, 21.808], [4.704, 6.493, 17.477], [10.346, 9.315, 19.146], [6.74, 0.213, 23.28], [1.254, 3.927, 17.756], [10.236, 6.832, 21.812], [6.737, 0.339, 16.172], [4.935, 9.234, 11.824], [8.616, 5.326, 19.214], [4.987, 7.946, 21.521], [3.259, 3.419, 16.156], [1.494, -0.048, 19.141], [6.495, 7.607, 15.76], [4.988, 9.42, 22.91], [8.499, 5.418, 21.326], [3.238, 0.214, 23.281], [8.485, 7.944, 21.524], [3.203, 2.716, 18.048], [3.356, 1.354, 19.696], [8.18, 8.798, 13.617], [6.734, 8.272, 23.338], [4.987, 2.698, 21.518], [6.739, 5.462, 23.28], [4.988, 4.169, 22.909], [1.43, 5.319, 19.266], [6.727, 9.211, 19.322], [10.241, 5.463, 23.285], [3.238, 5.464, 23.283], [3.239, 8.274, 23.336], [8.499, 0.166, 21.326], [1.49, 5.416, 21.326], [10.24, 0.212, 23.283], [6.923, 7.811, 17.624], [8.819, 1.244, 17.641], [8.488, 2.695, 21.523], [3.128, 4.152, 19.443], [10.257, 6.609, 19.558], [4.276, 0.214, 15.142], [1.487, 7.945, 21.525], [8.463, 6.506, 17.64], [3.166, 7.961, 17.764], [3.236, 6.834, 21.81], [6.735, 6.833, 21.812], [1.488, 9.419, 22.911], [10.284, 6.284, 15.545], [8.409, 3.764, 17.98], [1.903, 1.29, 14.839], [4.993, 0.17, 21.325], [10.24, 3.022, 23.332], [8.488, 9.418, 22.91], [6.736, 3.024, 23.334], [1.491, 2.695, 21.521], [1.49, 4.168, 22.91], [8.547, 10.328, 19.07], [3.24, 3.023, 23.335], [6.712, 1.3, 19.501], [4.838, 5.34, 19.182], [6.737, 1.585, 21.81], [3.429, 8.186, 15.703], [1.665, 6.55, 17.568], [8.491, 4.168, 22.91], [5.06, 10.454, 19.298], [3.208, 6.672, 19.642], [9.624, 5.275, 14.004], [10.239, 1.582, 21.809], [4.989, 5.419, 21.324], [5.288, 3.69, 18.215], [10.239, 1.287, 19.754], [6.174, 3.82, 12.324], [10.218, 7.771, 17.426], [0.122, 3.75, 14.8], [5.036, 4.654, 14.457], [0.572, 2.165, 13.438], [1.493, 1.486, 17.861], [6.859, 2.331, 17.446], [9.922, 8.963, 12.739], [5.029, 9.239, 17.441], [4.802, 6.608, 15.27], [7.68, 0.261, 14.127], [10.254, 4.075, 19.702], [3.242, 9.334, 19.278], [1.572, 4.961, 15.901], [3.898, 2.394, 14.479], [2.618, 3.005, 12.754], [1.642, 9.327, 17.158], [6.811, 0.594, 12.23], [8.467, 9.06, 17.431]]}, "notes_on_the_results": {"known_limit": "Where our DFT code holds a lanthanide's 4f shell in the core, it uses pslibrary's PAW files with an added f projector. That projector was set by agreement with VASP, so a repeat in VASP isn't wholly independent. "}, "run_times": ["melt and quench of 2 cells with the learned potential PET-MAD, 64 runs (164 atoms): 3,390 to 8,119 s each on 4 vCPUs (AMD EPYC).", "r²SCAN relaxation in our DFT code, 128 runs (164 atoms): 139 to 1,400 s each on 16 vCPUs (AMD EPYC, Intel Xeon).", "HSE06 single point in our DFT code, 4 runs (164 atoms): 642 to 1,086 s each on 16 vCPUs (AMD EPYC, Intel Xeon)."]}